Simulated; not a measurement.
{"formula": "Sc(TeO3)F", "space_group": "Pnna", "property": "point defect", "of": {"defect": "Sc vacancy", "site": ["Sc", "4d", 0.072, 0.25, 0.25]}, "method": {"name": "r²SCAN supercell at one k-point, searched from several starting structures in PBEsol, corrected for its size, and set against HSE06's band edges", "program": "VASP 6.6.1, with our DFT code for the band edges and the permittivity, and pydefect 0.10.1 for the correction"}, "notes": ["The band edges are HSE06's, by our DFT code, 4.6 eV apart. Aligned by the mean electrostatic potential, HSE06's valence-band top lies 0.50 eV below r²SCAN's, and its conduction-band bottom 0.38 eV above r²SCAN's, whose gap is 3.72 eV with the supercell's settings. These values leave out spin–orbit coupling, which narrows the ground state's gap by 0.02 eV. Unless it is said below, a deep level stays put while those edges move, so its depth changes by that edge's shift.", "The remaining notes are on the crystal's structure and ground state.", "The gap in r²SCAN is typically 20 to 30% too narrow, by our tests."], "caution": "Some of these results are doubtful; see the notes after them.", "values": {"stable_charges": null, "transition_levels": null, "formation_energy_with_fermi_level_at_valence_band_top_eV": null, "formation_energy_with_fermi_level_in_mid_gap_eV": null}, "structure": {"cell": {"a": 5.796, "b": 22.125, "c": 5.538}, "sites": [["Sc", "4c", 0.25, 0, 0.1776], ["Sc", "4d", 0.072, 0.25, 0.25], ["Te", "8e", 0.2067, 0.6076, 0.8046], ["O", "8e", 0.0455, 0.1606, 0.3508], ["O", "8e", 0.0561, 0.5505, 0.5948], ["O", "8e", 0.1367, 0.5608, 0.0749], ["F", "8e", 0.1849, 0.7315, 0.5019]], "relaxed_in": "r²SCAN", "starting_structure": "a measured one from the Crystallography Open Database"}, "ground_state": {"method": "r²SCAN", "program": "our DFT code", "energy_above_hull_meV_per_atom": 0, "magnetic_order": "none"}, "notes_on_the_results": {"notes": ["Charges from +1 to −3 were calculated, in a supercell of 192 atoms whose images lie 11.6 Å apart. There, at one mean-value k-point, away from Γ, VASP relaxed 37 defect structures with PBEsol, and then, with r²SCAN, the best at each charge that the defect held. A relaxation stops, often at its first step in the second functional, once it is predicted to gain under 4 meV more in the first or 8 meV in the second, and that gain is counted. One that runs out of steps may have up to 50 meV left. The size correction (after Kumagai and Oba) uses a static permittivity taken as 11.1 to 14.3 by axis. In our DFT code's perturbation theory with r²SCAN a polar vibration is too near zero in frequency to fix the permittivity, and that vibration is taken as real and very soft. Of two sites it is on the one that is lowest at a charge of −3, by 0.61 eV in PBEsol. Its other charges were started only there, and on another site its levels may differ.", "The defect's levels aren't settled, since at a charge of 0, −1 and −2 a run didn't finish or didn't settle.", "The study goes on without counting those runs of the defect, so none of the numbers below is settled. As the Fermi level rises through the gap, the defect's charge goes from 0 to −1, then −2, then −3. (0/−1) isn't settled: at a charge of 0, a state that holds its hole may be missing. (−1/−2) isn't settled: at a charge of −1, a state that holds its hole may be missing. (−2/−3) lies 1.60 eV above the valence-band top and 2.99 eV below the conduction-band bottom: its hole traps itself on and around one Te (one with 4 O neighbours). That comes from the closed shell's own orbital, counted from the band edge, which avoids the self-interaction that spreads such a carrier. This level moves with that edge, so HSE06's shift is no part of its depth. In our tests a carrier that spreads this far over its neighbours came out 0.2 to 0.3 eV too deep in a cell of the usual size. It isn't known whether the defect can turn positive.", "At a charge of −3, its 4 nearest F (at first 2.02 to 2.07 Å away) move by 0.2 to 0.4 Å outwards, and its 2 nearest O (at first 2.06 Å away) move about 0.2 Å outwards. At a charge of −2 the defect has the trapped hole. 29% of its orbital is on one Te, with 56% in all on four O nearby. The Te's 4 bonds to O, of 1.89 to 2.16 Å, shorten by between 0.04 and 0.09 Å.", "Formation energy, not settled: 2.18 eV with the Fermi level in mid-gap (7.02 eV or less at the valence-band top and −4.71 eV at the conduction-band bottom), under the conditions of growth that favour the defect most, with a chemical potential, counted from the element at 0 K, of −8.43 eV for Sc, in equilibrium with O₂ gas at 1000 K and 1 bar, solid ScF₃ from the Materials Project and solid TeO₂ from the Materials Project. Under the conditions that favour it least, it costs 1.23 eV more. Where the energy is below zero, the defect would form until it had moved the Fermi level.", "At a charge of −2 the defect can capture an electron from the conduction-band bottom, which frees 2.99 eV. Its luminescence isn't settled, since its levels aren't, so these numbers are only for information. The atoms then move, by 3.4 amu^½ Å in mass-weighted distance, and give 1.17 eV to phonons, so the emission peaks at 1.82 eV. Of that relaxation, 0.24 eV is the correction for the cell's size, mostly for the ions' polarisation beyond it. The motion and its forces are only those within the cell. By the forces that set off that motion, the phonons' mean energy is 68 meV, and so the Huang–Rhys factor is 17. That makes the band 0.66 eV wide at half its height in the cold, and 0.71 eV at 300 K. The two states' parabolas cross 0.71 eV up, which is the classical barrier to capture without light. Any error in HSE06's gap passes into these energies.", "At a charge of +1, 0, −1 and −2 at least one starting structure didn't settle, or rearranged the whole cell, and is left out. At a charge of −1 or above, the vacancy's holes can bond the anions around it in many ways. So further starting structures brought those anions together, or moved one towards the empty site. The most promising new structures, if any, were also relaxed in r²SCAN, and count where it finds them clearly lower. A still lower one isn't ruled out.", "These further numbers aren't settled. States at a charge of +1, 0 and −1 aren't counted, since this method can't put a further, loosely held hole on the same footing as the trapped first one. If they are counted, then by r²SCAN's own states, at +1, 0, −1, −2 and −3, without the trapped one, (+1/0) lies 1.05 eV above the valence-band top, (0/−1) lies 1.13 eV above the valence-band top, (−1/−3) lies 1.25 eV above the valence-band top and the metastable (−1/−2) lies 1.26 eV above the valence-band top."], "on_the_method": {"known_error": "This sort of defect wasn't checked systematically, but donors' levels deeper than 0.1 eV were 0.4 eV from measured ones on average, and anion vacancies' 0.6 eV; formation energies were 0.5 eV off for Schottky and Frenkel pairs, nearly all in halides, and a like calculation of neutral oxygen vacancies was 0.8 eV off."}}, "run_times": {"this_property": ["Our DFT code, r²SCAN single point (48 atoms, 18 k-points): 24 s on 4 vCPUs (Intel Xeon).", "Our DFT code, HSE06 single point with band energies (48 atoms, 12 k-points, bands at 1 k-point): 3.4 min on 32 vCPUs (Intel Xeon).", "Our DFT code, r²SCAN single point with band energies (48 atoms, 30 k-points, bands at 4 k-points): 24 s on 16 vCPUs (Intel Xeon).", "Our DFT code, r²SCAN DFPT Γ-point phonons, permittivity and Born charges with their ground state (48 atoms, 18 k-points, further k-points of its own for the field's response): 3.6 min on 16 vCPUs (AMD EPYC).", "pydefect, finite-size charge corrections, 31 runs: 2 to 8 s each on 4 vCPUs, summing to 1.9 min.", "Its runs, timed or not, include those on the perfect crystal, and any on an element, but not those behind its hull of competing phases."]}}